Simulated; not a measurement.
{"material": "amorphous Sn₇₂In₂₈ oxide", "nominal_atomic_percent": {"In": 9.79, "O": 65.03, "Sn": 25.17}, "how_its_cells_were_made": "The learned potential PET-MAD-S 1.6 cooled 6 melts of about 102 atoms (starting temperature 3400 to 3800 K) at 76 to 84 K/ps, with its pressure corrected to DFT's, to 45% of their starting temperature, and then to 300 K in a few ps. VASP, in r²SCAN+rVV10 without spin, then relaxed each glass's atoms and volume at 0 K. Springs kept the hot anions from pairing. So fast a quench leaves more disorder than a real glass has, and the composition may really crystallise or unmix.", "cells": 6, "density": {"method": "The volume that VASP's r²SCAN+rVV10 gave after the learned potential's quench.", "known_error": "It was 4% from the measured density (root mean square) in 45 oxide glasses and dense films.", "g_per_cm3": 6.7}, "thermal_conductivity": {"method": "Calculated by the harmonic theory of Allen and Feldman, in r²SCAN+rVV10 without spin, by our plane-wave PAW DFT code. That relaxed each cell's atoms again at its volume, to 0.003 eV/Å, and found its force constants by perturbation theory, at 500 eV and Γ. They were interpolated to 4×4×4 wavevectors, with the long-ranged forces of the Born charges. A mode's diffusivity sums its couplings to the others by the heat flux, and we gave that sum's delta function a Gaussian's standard deviation of 1 to 1.1 meV, which is four spacings of the lower half of the modes. The modes have Bose–Einstein statistics, and the structure is frozen at every temperature. Anharmonicity, the long free paths of sound waves, any electrons' heat and a film's interfaces are left out.", "known_error": "It usually reads low, and it failed its check on films. For about 55 bulk oxide glasses at room temperature, it gave a median 0.8 of the measured value, and 0.65 to 1.1 for eight in ten. About a quarter of those were measured as diffusivities, which we multiplied by our own heat capacities. For 19 oxide and nitride films the median was 0.8 too, but that range was 0.5 to 1.6, and it predicted the changes between one laboratory's films no better than assuming none. In–Zn and In–Ga–Zn oxides read 0.45 to 0.75, and no oxide of Hf or Zr could be checked. Other temperatures are nearly unchecked, and the cold values can be much lower still, as Si₃N₄'s was at 100 K.", "numerical_tests": "In tests on three to fourteen oxide cells each, other k-points, a higher cutoff or HSE06 moved the value at 300 K by under 2%. Twice the atoms moved Al₂O₃'s by 2%, and SiO₂'s by −1 ± 8%. VASP's force constants, with our own sum, agreed within 3% in two cells.", "cautions": ["Some of these results are doubtful; see the notes after them."], "at_300_k_w_per_m_k": 0.813, "its_standard_error_over_the_cells": 0.009, "by_cell_at_300_k_w_per_m_k": {"1": 0.843, "2": 0.779, "3": 0.821, "4": 0.822, "5": 0.819, "6": 0.797}, "thermal_diffusivity_at_300_k_mm2_per_s": 0.33, "by_temperature_w_per_m_k": {"100 K": 0.438, "150 K": 0.585, "200 K": 0.689, "250 K": 0.762, "300 K": 0.813, "400 K": 0.876, "500 K": 0.911, "600 K": 0.932}, "notes_on_the_results": {"cautions": ["In cell 5, the Bragg reflections are near or over our limit for a glass, so there may be some crystalline order.", "In cells 3 and 4, some interpolated modes away from Γ are imaginary, and are left out."]}}, "minimum_thermal_conductivity": {"method": "Cahill and Pohl's formula, for comparison, with the speeds of sound from Voigt's averages of VASP's r²SCAN+rVV10 elastic constants. For those a learned potential proposed how the ions follow a strain.", "known_error": "For about 75 oxides and nitrides, the value at 300 K was a median 1.0 times the measured one, and 0.7 to 1.6 for eight in ten. Such cells' Young's moduli average about a fifth under the measured ones, so the speeds are probably a tenth low.", "longitudinal_and_transverse_speeds_km_per_s": [5.07, 2.62], "at_300_k_w_per_m_k": 0.94, "at_high_temperature_w_per_m_k": 1.0}, "thermodynamics": {"method": "Our harmonic sums over the same r²SCAN+rVV10 modes of our DFT code, at constant volume.", "known_error": "They weren't checked against measurements. They leave out anharmonicity, expansion, the glass transition and the configurational entropy.", "heat_capacity_j_per_g_k": {"100 K": 0.156, "150 K": 0.232, "200 K": 0.292, "250 K": 0.336, "300 K": 0.369, "400 K": 0.41, "500 K": 0.433, "600 K": 0.447}, "vibrational_entropy_at_300_k_j_per_k_and_mole_of_atoms": 20.3, "zero_point_energy_mev_per_atom": 66.8}, "vibrations": {"method": "Our sums over the same harmonic r²SCAN+rVV10 modes and Allen–Feldman diffusivities of our DFT code, with the cells pooled. A participation ratio is 1 where all atoms share a mode's energy equally.", "known_error": "They weren't checked against measurements. In four cells of various glasses, VASP's wavenumbers agreed within about 5 cm⁻¹ (root mean square). So small a cell describes the lowest band poorly, and overstates a localised mode's participation ratio.", "columns": ["per cent of the modes", "their mean diffusivity in mm²/s", "per cent of the conductivity at 300 K", "their mean participation ratio at Γ", "per cent of the infrared intensity at Γ, by the Born charges of every cell"], "by_wavenumber_per_cm": {"0 to 50": [1.7, 0.901, 6.0, 0.16, 0.3], "50 to 100": [7.7, 0.51, 15.4, 0.26, 1.4], "100 to 150": [10.4, 0.445, 17.8, 0.3, 2.0], "150 to 200": [9.7, 0.394, 14.3, 0.37, 4.3], "200 to 250": [9.3, 0.308, 10.3, 0.39, 6.4], "250 to 300": [7.9, 0.242, 6.6, 0.39, 8.3], "300 to 350": [6.4, 0.22, 4.6, 0.33, 9.5], "350 to 400": [5.9, 0.218, 3.9, 0.28, 10.6], "400 to 450": [6.0, 0.254, 4.4, 0.27, 12.4], "450 to 500": [6.4, 0.269, 4.5, 0.27, 12.5], "500 to 550": [6.1, 0.274, 4.0, 0.27, 9.3], "550 to 600": [5.9, 0.254, 3.3, 0.25, 7.9], "600 to 650": [5.4, 0.22, 2.3, 0.22, 6.3], "650 to 700": [4.8, 0.189, 1.6, 0.18, 4.1], "700 to 750": [3.8, 0.127, 0.8, 0.12, 2.8], "750 to 800": [2.1, 0.042, 0.1, 0.05, 1.3], "800 to 850": [0.6, 0.023, 0.0, 0.04, 0.4], "850 to 900": [0.2, 0.012, 0.0, 0.02, 0.3]}}, "dielectric_response": {"method": "Perturbation theory in r²SCAN+rVV10 by our DFT code, on a shifted 2×2×2 mesh, with the ions' part from the harmonic modes at Γ. One soft mode can dominate that part in a cell, so these are medians over every cell.", "known_error": "These weren't themselves checked against measurements. In 356 oxide cells both constants were a median 2% above those of a method in VASP, whose static constant erred by about 25% against measured oxides. That one was 1.6 to 1.8 times too high for five of nine films with much La or Zr, and only 0.4 to 0.6 of the four highest measured constants, those of Nb₂O₅, SrTa₂O₆, LaLuO₃ and a bismuth borate.", "electronic_dielectric_constant": 4.39, "static_dielectric_constant": 17.0, "mean_born_charges_e": {"In": 3.39, "O": -2.1, "Sn": 4.11}}, "run_times": ["r²SCAN+rVV10 relaxation, perturbation theory with a field and Allen–Feldman sums in our DFT code, 6 runs (100 to 103 atoms): 564 to 769 s each on 16 vCPUs (AMD EPYC)."]}